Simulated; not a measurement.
{"formula": "C10H16N2O7", "space_group": "P1", "property": "effective masses", "method": {"name": "r²SCAN+rVV10 without spin–orbit coupling or phonons, as the bare bands' conductivity masses, averaged over each edge's carriers at 300 K", "program": "The DFT code and BoltzTraP2 26.3.1"}, "notes": ["A carrier's mass is the harmonic mean over directions.", "The distance to the next band is the least at one k-point, among the states within 0.1 eV of the edge.", "A density-of-states mass gives the effective density of states at 300 K, and can lie under the conductivity mass where a band isn't parabolic.", "Values are capped at 50 mₑ. A heavier mass is only rough, and the interpolation's noise can make it far too light.", "Coordinates of k are in the reciprocal axes of the conventional cell.", "The remaining notes are on the crystal's structure and ground state.", "The gap in r²SCAN+rVV10 is typically 20 to 30% too narrow, by our tests."], "caution": "Some of these results are doubtful; see the notes after them.", "values": {"electron_mass_mₑ": 13, "electron_masses_by_direction_mₑ": {"along a": 4.4, "at 4° from the normal to the ac plane": "over 50", "at 16° from c": "over 50"}, "electron_density_of_states_mass_mₑ": 11, "effective_density_of_conduction_states_at_300_K_per_cm3": 9.4e+20, "conduction_bottom_at": "zone-boundary point k = (0, 0.5, −0.5)", "distance_to_the_next_conduction_band_eV": 0.26, "hole_mass_mₑ": 29, "hole_masses_by_direction_mₑ": {"along a": 10, "at 15° from c": "over 50", "normal to the ac plane": "over 50"}, "hole_density_of_states_mass_mₑ": 14, "effective_density_of_valence_states_at_300_K_per_cm3": 1.3e+21, "valence_top_at": "zone-boundary point k = (0, 0, 0.5)", "distance_to_the_next_valence_band_eV": 0.32}, "structure": {"cell": {"a": 7.121, "b": 9.781, "c": 10.53, "alpha": 117.76, "beta": 105.8, "gamma": 91.56}, "sites": [["C", "1a", 0, 0, 0], ["C", "1a", 0.0159, 0.8305, 0.9288], ["C", "1a", 0.0581, 0.7562, 0.0138], ["C", "1a", 0.0772, 0.5965, 0.9465], ["C", "1a", 0.0929, 0.0966, 0.6962], ["C", "1a", 0.1094, 0.0901, 0.5514], ["C", "1a", 0.2425, 0.3869, 0.3427], ["C", "1a", 0.3213, 0.0815, 0.5442], ["C", "1a", 0.4543, 0.375, 0.3407], ["C", "1a", 0.5173, 0.7413, 0.8248], ["C", "1a", 0.5323, 0.5092, 0.3223], ["C", "1a", 0.5361, 0.8186, 0.9799], ["C", "1a", 0.5779, 0.5099, 0.838], ["C", "1a", 0.5749, 0.741, 0.0622], ["C", "1a", 0.5966, 0.5819, 0.9882], ["C", "1a", 0.5931, 0.8211, 0.2261], ["C", "1a", 0.7423, 0.502, 0.3132], ["C", "1a", 0.879, 0.0999, 0.6952], ["C", "1a", 0.9891, 0.7441, 0.7718], ["C", "1a", 1.0081, 0.5901, 0.7091], ["H", "1a", 0.0155, -0.019, 0.4539], ["H", "1a", 0.0652, 0.404, 0.7414], ["H", "1a", 0.0209, 0.0503, 0.1205], ["H", "1a", 0.0459, 0.6808, 0.3565], ["H", "1a", 0.0776, 0.8169, 0.134], ["H", "1a", 0.1199, 0.4035, 0.9687], ["H", "1a", 0.127, 0.5789, 0.136], ["H", "1a", 0.1332, 0.2622, 0.5088], ["H", "1a", 0.1104, 0.0678, 0.9865], ["H", "1a", 0.1321, -0.0119, 0.6944], ["H", "1a", 0.2542, 0.7736, 0.3999], ["H", "1a", 0.3481, 0.208, 0.8574], ["H", "1a", 0.4352, 0.4955, 0.2146], ["H", "1a", 0.4512, 0.2646, 0.2403], ["H", "1a", 0.4717, 0.7511, 0.6291], ["H", "1a", 0.4826, 0.9278, 0.7897], ["H", "1a", 0.4656, 0.7736, 0.2419], ["H", "1a", 0.5291, 0.529, 0.6467], ["H", "1a", 0.5196, 0.9407, 0.0323], ["H", "1a", 0.5315, 0.2951, 0.4818], ["H", "1a", 0.5947, 0.3893, 0.7734], ["H", "1a", 0.6002, 0.9476, 0.2741], ["H", "1a", 0.6048, 0.984, 0.5823], ["H", "1a", 0.6304, 0.5171, 0.0489], ["H", "1a", 0.631, 0.2381, 0.0248], ["H", "1a", 0.666, 0.7144, 0.4807], ["H", "1a", 0.6528, 0.1822, 0.8651], ["H", "1a", 0.7247, 0.7992, 0.2912], ["H", "1a", 0.8552, 0.0167, 0.9452], ["H", "1a", 0.9533, 0.7968, 0.6999], ["H", "1a", 0.9789, 0.372, 0.2165], ["H", "1a", 0.9918, 0.5168, 0.5908], ["O", "1a", 0.0448, 0.2229, 0.5457], ["O", "1a", 0.1214, 0.3598, 0.2119], ["O", "1a", 0.1302, 0.722, 0.3175], ["O", "1a", 0.1968, 0.4202, 0.4559], ["O", "1a", 0.2141, 0.2314, 0.8262], ["O", "1a", 0.3911, 0.1662, 0.5035], ["O", "1a", 0.4067, 0.9844, 0.5772], ["O", "1a", 0.5313, 0.6558, 0.4442], ["O", "1a", 0.5659, 0.1646, 0.9163], ["O", "1a", 0.5796, 0.3855, 0.4749], ["O", "1a", 0.7561, 0.972, 0.5874], ["O", "1a", 0.7681, 0.3782, 0.2075], ["O", "1a", 0.8315, 0.214, 0.7888], ["O", "1a", 0.8702, 0.621, 0.4085], ["N", "1a", 0.0517, 0.5199, 0.7955], ["N", "1a", 0.1205, 0.5208, 0.0244], ["N", "1a", 0.4796, 0.8103, 0.7398], ["N", "1a", 0.5388, 0.5887, 0.7597]], "relaxed_in": "r²SCAN+rVV10", "starting_structure": "a measured one from the Crystallography Open Database"}, "ground_state": {"method": "r²SCAN+rVV10", "program": "dft", "energy_above_hull_meV_per_atom": 149, "magnetic_order": "none"}, "notes_on_the_results": {"notes": ["Electrons, whose edge lies at the zone-boundary point k = (0, 0.5, −0.5): 4.41 mₑ along a, 330 at 4° from the normal to the ac plane and 550 at 16° from c, with a harmonic mean of 13.0. Their density-of-states mass, with all bands and valleys, is 11.2 mₑ. At the edge's own wavevector, the next band lies 0.47 eV higher. Among the states within 0.1 eV of the edge, that vertical distance falls to about 0.26 eV.", "The valence band comes within 0.02 eV of its top at the zone-boundary point k = (0, 0.5, −0.5) too.", "Holes, whose edge lies at the zone-boundary point k = (0, 0, 0.5): 10.3 mₑ along a, 160 at 15° from c and 3800 normal to the ac plane, with a harmonic mean of 28.8. Their band comes within 0.02 eV of that edge at the zone-boundary point k = (0, 0.5, −0.5), where the gap counts as direct. Their density-of-states mass, with all bands and valleys, is 13.6 mₑ. At the edge's own wavevector, the next band lies 0.38 eV lower. Among the states within 0.1 eV of the edge, that vertical distance falls to about 0.32 eV."], "on_the_method": {"known_error": "We have no test on bands as narrow as its electrons' and holes', whose masses depend strongly on the functional, and whose real carriers often hop as small polarons."}}, "run_times": {"this_property": ["r²SCAN+rVV10 single point with band energies, 5 runs (70 atoms, 24 k-points): from 21 s (bands at 1 k-point) to 3.4 min (bands at 320 k-points) on 16 vCPUs (AMD EPYC), summing to 9.4 min.", "BoltzTraP2, band interpolation and Boltzmann transport (70 atoms, 4 bands, 272 irreducible k-points): 2 s on 4 vCPUs (Intel Xeon).", "Together these used 2.5 vCPU-hours."]}}